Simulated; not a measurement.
{"formula": "Ga3AlAs4", "space_group": "P-43m", "property": "a dopant's or impurity's charge states, levels and formation energy", "of": {"defect": "Rh on Ga's site"}, "series": ["Guests on Ga's site in Ga3AlAs4 (P-43m)", "Rh on Ga's site in different crystals"], "results": {"r²SCAN": {"method": {"name": "r²SCAN supercell at one k-point, searched from several starting structures in PBEsol, corrected for its size, and set against HSE06's band edges, with the energies of the states that are stable or nearly so from a larger supercell of 96 atoms at four k-points", "program": "VASP 6.6.1 for the supercells and the alignment of the band edges, and our DFT code for the host's permittivities, gap in HSE06 and competing phases, with our own scripts for the search, the relaxations and the size correction", "known_error": "As it's run here, against 33 measured levels of 4d and 5d metals on a site (21 in Si or Ge), this method was 0.18 eV off on average, or 14% of the gap (35% at worst), and mostly too high, where guessing mid-gap is 26% off. Any that it didn't find in the gap (5) count as at its edge. That passed our mark. The tests of the method as it's run here weren't blind: the calculation, and our rules for which values count, were refined after results on those cases had been seen, though nothing was fitted to them. Formation energies were checked only for 8 interstitial 3d metals in Si, and were 0.43 eV (16%) from measured ones on average, and mostly too low.", "formation_energies": "They are VASP's, all shifted by under 0.01 eV, which is our DFT code's difference from it on single points at a charge of 0, each with its own elements. That is because VASP's PAW files here are lighter."}, "values": {"host_band_gap_in_HSE06_eV": 1.67, "stable_charges": [2, 1, 0, -1, -2], "transition_levels": [{"charges": "+2/+1", "above_valence_band_eV": 0.13, "below_conduction_band_eV": 1.54}, {"charges": "+1/0", "above_valence_band_eV": 0.48, "below_conduction_band_eV": 1.19}, {"charges": "0/-1", "above_valence_band_eV": 0.85, "below_conduction_band_eV": 0.82}, {"charges": "-1/-2", "above_valence_band_eV": 1.65, "below_conduction_band_eV": 0.02}], "formation_energy_with_fermi_level_at_valence_band_top_eV": {"+2": 1.99, "+1": 2.12, "0": 2.6, "-1": 3.46, "-2": 5.11, "-3": 7.29}, "formation_energy_with_fermi_level_in_mid_gap_eV": 2.6, "growth_for_these_energies": {"favours_the_defect": "most", "chemical_potentials_from_elements_at_0_K_eV": {"Rh": -1.3, "Ga": -0.68}, "in_equilibrium_with": ["solid GaAs from the Materials Project", "solid RhAs₃ from the Materials Project", "solid AlAs from the Materials Project", "solid RhAl from the Materials Project"]}, "unpaired_electrons": {"+2": 0, "+1": 1, "0": null, "-1": null, "-2": 2}, "capture_of_a_carrier": {"check_of_the_relaxation_energy": {"method": "r²SCAN in VASP, on its own structures, corrected for each cell's size", "in_the_first_supercell_at_one_k_point_eV": 0.16, "in_96_atoms_with_four_k_points_eV": 0.09, "note": "With those four the defect's level is a partly filled band, which can hide a real Jahn–Teller distortion, so that cell's value may itself be too low."}, "doubt": "In r²SCAN a larger supercell with four k-points makes the relaxation energy 44% lower. With those four the defect's level is a partly filled band, which can hide a real Jahn–Teller distortion, so that cell's value may itself be too low. Neither cell's value is known to be right. This capture's own is the first cell's, so it and the distance, Huang–Rhys factor, barrier and emission that go with it can't be trusted. The zero-phonon line doesn't depend on it.", "charge_before": -1, "captures": "hole", "zero_phonon_line_eV": 0.85, "relaxation_energy_eV": 0.16, "mean_phonon_energy_meV": 22, "huang_rhys_factor": null, "classical_barrier_to_nonradiative_capture_eV": null, "emission_peak_if_radiative_eV": null, "emission_width_at_300_K_eV": null}}, "bader_charges": {"method": "Bader's partition of r²SCAN's density in our DFT code, on VASP's structures and spins, in units of e. They are usually much smaller than formal charges.", "by_the_cell's_charge": {"+2": {"guest": -0.04, "atom_that_it_replaces": 0.77, "nearest_neighbours": [{"element": "As", "count": 4, "mean_charge": -0.72, "in_the_perfect_crystal": -1.1}]}, "+1": {"guest": -0.03, "atom_that_it_replaces": 0.77, "nearest_neighbours": [{"element": "As", "count": 4, "mean_charge": -0.8, "in_the_perfect_crystal": -1.1}]}, "0": {"guest": -0.02, "atom_that_it_replaces": 0.77, "nearest_neighbours": [{"element": "As", "count": 4, "mean_charge": -0.89, "in_the_perfect_crystal": -1.1}]}, "−1": {"guest": 0.0, "atom_that_it_replaces": 0.77, "nearest_neighbours": [{"element": "As", "count": 4, "mean_charge": -0.97, "in_the_perfect_crystal": -1.1}]}, "−2": {"guest": -0.14, "atom_that_it_replaces": 0.77, "nearest_neighbours": [{"element": "As", "count": 4, "mean_charge": -1.0, "in_the_perfect_crystal": -1.1}]}}}, "second_code": {"method": "Our DFT code repeated the stable states in r²SCAN as single points on VASP's structures and spins, with its own PAW files and its own energies of the elements. It then searched each for a lower electronic state, with the spin free and the atoms held. The structures, the band edges, any change in a larger supercell and any hydrogen-like estimate are taken from the first calculation, so those aren't checked.", "levels_above_valence_band": {"(+2/+1)": {"VASP_eV": 0.13, "dft_eV": 0.13, "difference_as_percent_of_the_gap": -0.2}, "(+1/0)": {"VASP_eV": 0.48, "dft_eV": 0.48, "difference_as_percent_of_the_gap": -0.3}, "(0/−1)": {"VASP_eV": 0.85, "dft_eV": 0.84, "difference_as_percent_of_the_gap": -0.5}, "(−1/−2)": {"VASP_eV": 1.65, "dft_eV": 1.65, "difference_as_percent_of_the_gap": -0.4}}, "formation_energy_from_the_elements_in_mid_gap": {"VASP_eV": 1.98, "dft_eV": 1.99, "difference_as_percent": 0.2}, "search_by_charge": {"+2": "It found no state more than 0.05 eV lower.", "+1": "It found no state more than 0.05 eV lower.", "0": "It found no state more than 0.05 eV lower.", "−1": "It found no state more than 0.05 eV lower.", "−2": "It found no state more than 0.05 eV lower."}}, "g0w0": {"method": "Our DFT code ran G₀W₀ from r²SCAN, without spin–orbit coupling, on the host's own cell, with a k-mesh of 3×3×3, and on the defect's closed shells, with the supercell's 48 sites and one k-point. A closed shell's quasiparticle gives the level with the atoms held, and our own code corrects that for the cell's size, taking its charge as a point. VASP's energy of the relaxation that follows is added where an electron leaves, and subtracted where one arrives. A level that takes several electrons at once is the mean of its steps. These levels weren't converged in the cell's size or checked against measurements, and a d or f level can depend strongly on the functional from which G₀W₀ starts.", "host's_gap_eV": 1.77, "levels": {"(+2/+1)": {"r²SCAN's_level_as_percent_of_HSE06's_gap": 8, "G₀W₀'s_level_above_its_valence_band_eV": 0.17, "as_percent_of_its_gap": 10, "steps": [{"from_charge": 2, "to_charge": 1, "G₀W₀'s_level_with_the_atoms_held_eV": 0.11, "r²SCAN's_relaxation_energy_eV": 0.14, "change_in_a_larger_supercell_eV": 0.2}]}}}}, "HSE06": {"method": {"name": "HSE06 supercell at one k-point, with the atoms relaxed from where r²SCAN left them after a search in PBEsol, and corrected for its size, with r²SCAN's changes of energy in a larger supercell of 96 atoms at four k-points", "program": "Our DFT code, after the semilocal runs in VASP 6.6.1, with our own scripts for the search, the relaxations and the size correction", "known_error": "As it's run here, against 33 measured levels of 4d and 5d metals on a site (21 in Si or Ge), this method was 0.12 eV off on average, or 10% of the gap (32% at worst), and mostly too high, where guessing mid-gap is 26% off. Any that it didn't find in the gap (6) count as at its edge. That passed our mark. The tests of the method as it's run here weren't blind: the calculation, and our rules for which values count, were refined after results on those cases had been seen, though nothing was fitted to them."}, "values": {"host_band_gap_eV": 1.67, "stable_charges": [2, 1, 0, -1, -2], "transition_levels": [{"charges": "+2/+1", "above_valence_band_eV": 0.03, "below_conduction_band_eV": 1.64}, {"charges": "+1/0", "above_valence_band_eV": 0.4, "below_conduction_band_eV": 1.27}, {"charges": "0/-1", "above_valence_band_eV": 0.77, "below_conduction_band_eV": 0.9}, {"charges": "-1/-2", "above_valence_band_eV": 1.65, "below_conduction_band_eV": 0.02}], "capture_of_a_carrier": {"check_of_the_relaxation_energy": {"method": "r²SCAN in VASP, on its own structures, corrected for each cell's size", "in_the_first_supercell_at_one_k_point_eV": 0.19, "in_96_atoms_with_four_k_points_eV": 0.13, "note": "If the defect's level is nearly degenerate, those four can hide a real Jahn–Teller distortion, and that cell's value may itself be too low."}, "doubt": "In r²SCAN a larger supercell with four k-points makes the relaxation energy 32% lower. If the defect's level is nearly degenerate, those four can hide a real Jahn–Teller distortion, and that cell's value may itself be too low. Neither cell's value is known to be right. This capture's own is the first cell's, so it and the distance, Huang–Rhys factor, barrier and emission that go with it can't be trusted. The zero-phonon line doesn't depend on it.", "charge_before": 0, "captures": "electron", "zero_phonon_line_eV": 0.9, "relaxation_energy_eV": 0.2, "mean_phonon_energy_meV": 25, "huang_rhys_factor": null, "classical_barrier_to_nonradiative_capture_eV": null, "emission_peak_if_radiative_eV": null, "emission_width_at_300_K_eV": null}}}, "DD-RSH-CAM": {"method": {"name": "DD-RSH-CAM supercell at one k-point, with the atoms relaxed from where r²SCAN left them after a search in PBEsol, and corrected for its size, with r²SCAN's changes of energy in a larger supercell of 96 atoms at four k-points", "program": "Our DFT code, after the semilocal runs in VASP 6.6.1, with our own scripts for the search, the relaxations and the size correction", "known_error": "As it's run here, against 31 measured levels of 4d and 5d metals on a site (21 in Si or Ge), this method was 0.17 eV off on average, or 13% of the gap (32% at worst), and mostly too high, where guessing mid-gap is 25% off. Any that it didn't find in the gap (6) count as at its edge. That passed our mark. It gave no value for 2 more. The tests of the method as it's run here weren't blind: the calculation, and our rules for which values count, were refined after results on those cases had been seen, though nothing was fitted to them."}, "values": {"host_band_gap_eV": 1.89, "stable_charges": [2, 1, 0, -1, -2], "transition_levels": [{"charges": "+2/+1", "above_valence_band_eV": 0.05, "below_conduction_band_eV": 1.84}, {"charges": "+1/0", "above_valence_band_eV": 0.38, "below_conduction_band_eV": 1.51}, {"charges": "0/-1", "above_valence_band_eV": 0.69, "below_conduction_band_eV": 1.2}, {"charges": "-1/-2", "above_valence_band_eV": 1.74, "below_conduction_band_eV": 0.16}], "capture_of_a_carrier": {"check_of_the_relaxation_energy": {"method": "r²SCAN in VASP, on its own structures, corrected for each cell's size", "in_the_first_supercell_at_one_k_point_eV": 0.19, "in_96_atoms_with_four_k_points_eV": 0.13, "note": "If the defect's level is nearly degenerate, those four can hide a real Jahn–Teller distortion, and that cell's value may itself be too low."}, "doubt": "In r²SCAN a larger supercell with four k-points makes the relaxation energy 32% lower. If the defect's level is nearly degenerate, those four can hide a real Jahn–Teller distortion, and that cell's value may itself be too low. Neither cell's value is known to be right. This capture's own is the first cell's, so it and the distance, Huang–Rhys factor, barrier and emission that go with it can't be trusted. The zero-phonon line doesn't depend on it.", "charge_before": 0, "captures": "electron", "zero_phonon_line_eV": 1.2, "relaxation_energy_eV": 0.23, "mean_phonon_energy_meV": 24, "huang_rhys_factor": null, "classical_barrier_to_nonradiative_capture_eV": null, "emission_peak_if_radiative_eV": null, "emission_width_at_300_K_eV": null}}}}, "agreement": "The functionals r²SCAN, HSE06 and DD-RSH-CAM agree that this defect can turn positive (a donor level) or negative (an acceptor level), and that it is stable at a charge of +2, +1, 0, −1 and −2. A level counts here however deep it is, and needn't dope the crystal. Of the levels that can be compared, (0/−1) differs most: r²SCAN, HSE06 and DD-RSH-CAM put it 51%, 46% and 37% of the way up their gaps, and differ by 14% of the gap. These results aren't independent: the hybrids start from r²SCAN's structures and spins, or from each other's, and try no other charge, and r²SCAN takes HSE06's band edges.", "formation_energy_from_the_elements_in_mid_gap": {"about": "The guest comes from its element at 0 K, and any atom that it replaces returns to its own, so no compound limits their chemical potentials. The Fermi level is in the middle of HSE06's gap, and each method has its own lowest charge there. The elements have r²SCAN's structures and magnetic orders in each method, but for weak moments and moves worth under 0.05 eV, and any change that r²SCAN found in a larger supercell is added in each. Unless it's noted otherwise, the r²SCAN and rev-vdW-DF2 values are VASP's, shifted by our DFT code's difference from it on single points in r²SCAN. The HSE06 value comes from the same code and supercells as its levels, with no dispersion forces. The rev-vdW-DF2 value comes from single points in VASP on r²SCAN's structures and spins, at each charge within 0.5 eV of the lowest in r²SCAN. HSE06's and rev-vdW-DF2's formation energies haven't been checked against measurements. The charge in mid-gap is 0 in r²SCAN, −1 in HSE06, 0 in rev-vdW-DF2. HSE06's value rests on elemental Rh, and a hybrid is poorly suited to a metal with partly filled d bands.", "r²SCAN": {"program": "VASP, shifted towards our DFT code", "charge": 0, "energy_eV": 1.99}, "HSE06": {"program": "our DFT code", "charge": -1, "energy_eV": 1.67, "by_charge_with_fermi_level_at_valence_band_top_eV": {"+2": 1.3, "+1": 1.34, "0": 1.74, "−1": 2.51, "−2": 4.16}}, "rev-vdW-DF2": {"program": "VASP, shifted towards our DFT code", "charge": 0, "energy_eV": 1.95}, "agreement": {"on_the_sign": "they agree", "spread_eV": 0.32, "spread_as_percent_of_the_mean_size": 17}}, "explaining_quantities": {"about": "These are for the first supercell, and the charges that came out stable, except those whose energy is only an estimate. Each functional relaxes from the last one's structure, and stops once it's predicted to gain under 8 meV more (16 in r²SCAN, after its first step), so distances may be a few hundredths of an Å off its own minimum, or still the last one's. One k-point can split bonds that should be equal, by as much as 6% for a soft centre in a narrow gap, and so a splitting of that size doesn't show a real distortion. A guest's move off its site may be false too. Orbitals are Kohn–Sham ones at the supercell's one k-point, which misses the band edges, and count from that functional's own valence-band top with no correction for the cell's charge, so they aren't transition levels. The nearest atoms needn't all be bonded.", "host_band_edges_on_r²SCAN's_structure_with_the_mean_potentials_aligned": {"r²SCAN": {"valence_band_top_eV": 0.0, "conduction_band_bottom_eV": 1.28}, "HSE06": {"valence_band_top_eV": -0.18, "conduction_band_bottom_eV": 1.49}}, "host_static_permittivity_in_r²SCAN_principal_values": [12.6, 12.6, 12.6], "r²SCAN": {"moments_and_shares": "within VASP's atomic spheres", "nearest_atoms_of_the_replaced_atom_Å": {"As": [2.46, 2.46, 2.46, 2.46]}, "by_charge": {"+2": {"nearest_atoms_Å": {"As": [2.39, 2.39, 2.39, 2.4]}, "guest_off_its_site_Å": 0.02, "largest_move_of_a_host_atom_Å": 0.08, "the_cell's_moment_μB": 0, "highest_filled_orbital": {"eV": -0.7, "percent_on_the_guest": 4}, "lowest_empty_orbital": {"eV": 0.17, "percent_on_the_guest": 41}}, "+1": {"nearest_atoms_Å": {"As": [2.4, 2.4, 2.4, 2.41]}, "guest_off_its_site_Å": 0.09, "largest_move_of_a_host_atom_Å": 0.11, "the_cell's_moment_μB": 1, "moment_on_the_guest_μB": 0.4, "highest_filled_orbital": {"eV": -0.02, "percent_on_the_guest": 38}, "lowest_empty_orbital": {"eV": 0.43, "percent_on_the_guest": 44}}, "0": {"is_settled": false, "nearest_atoms_Å": {"As": [2.42, 2.42, 2.42, 2.42]}, "guest_off_its_site_Å": 0.01, "largest_move_of_a_host_atom_Å": 0.1, "the_cell's_moment_μB": 2, "moment_on_the_guest_μB": 0.9, "highest_filled_orbital": {"eV": 0.21, "percent_on_the_guest": 40}, "lowest_empty_orbital": {"eV": 0.61, "percent_on_the_guest": 45}}, "-1": {"is_settled": false, "nearest_atoms_Å": {"As": [2.43, 2.44, 2.44, 2.44]}, "guest_off_its_site_Å": 0.01, "largest_move_of_a_host_atom_Å": 0.04, "the_cell's_moment_μB": 3, "moment_on_the_guest_μB": 1.41, "highest_filled_orbital": {"eV": 0.38, "percent_on_the_guest": 44}, "lowest_empty_orbital": {"eV": 1.15, "percent_on_the_guest": 56}}, "-2": {"nearest_atoms_Å": {"As": [2.4, 2.4, 2.43, 2.43]}, "guest_off_its_site_Å": 0.2, "largest_move_of_a_host_atom_Å": 0.14, "the_cell's_moment_μB": 2, "moment_on_the_guest_μB": 1.02, "highest_filled_orbital": {"eV": 0.93, "percent_on_the_guest": 56}, "lowest_empty_orbital": {"eV": 1.59, "percent_on_the_guest": 56}}}}, "HSE06": {"moments_and_shares": "Hirshfeld's and Voronoi's, in our DFT code", "nearest_atoms_of_the_replaced_atom_Å": {"As": [2.46, 2.46, 2.46, 2.46]}, "by_charge": {"+2": {"nearest_atoms_Å": {"As": [2.37, 2.37, 2.38, 2.38]}, "guest_off_its_site_Å": 0.02, "largest_move_of_a_host_atom_Å": 0.1, "the_cell's_moment_μB": 0, "highest_filled_orbital": {"eV": -0.75, "percent_on_the_guest": 1}, "lowest_empty_orbital": {"eV": 0.52, "percent_on_the_guest": 28}}, "+1": {"nearest_atoms_Å": {"As": [2.39, 2.39, 2.39, 2.39]}, "guest_off_its_site_Å": 0.1, "largest_move_of_a_host_atom_Å": 0.13, "the_cell's_moment_μB": 1, "moment_on_the_guest_μB": 0.41, "highest_filled_orbital": {"eV": -0.17, "percent_on_the_guest": 21}, "lowest_empty_orbital": {"eV": 0.8, "percent_on_the_guest": 31}}, "0": {"no_atom_moved_in_this_functional": true, "nearest_atoms_Å": {"As": [2.42, 2.42, 2.42, 2.42]}, "guest_off_its_site_Å": 0.01, "largest_move_of_a_host_atom_Å": 0.1, "the_cell's_moment_μB": 2, "moment_on_the_guest_μB": 0.99, "highest_filled_orbital": {"eV": 0.07, "percent_on_the_guest": 23}, "lowest_empty_orbital": {"eV": 0.98, "percent_on_the_guest": 31}}, "-1": {"no_atom_moved_in_this_functional": true, "nearest_atoms_Å": {"As": [2.43, 2.44, 2.44, 2.44]}, "guest_off_its_site_Å": 0.01, "largest_move_of_a_host_atom_Å": 0.04, "the_cell's_moment_μB": 3, "moment_on_the_guest_μB": 1.57, "highest_filled_orbital": {"eV": 0.23, "percent_on_the_guest": 25}, "lowest_empty_orbital": {"eV": 1.65, "percent_on_the_guest": 40}}, "-2": {"nearest_atoms_Å": {"As": [2.4, 2.41, 2.44, 2.44]}, "guest_off_its_site_Å": 0.21, "largest_move_of_a_host_atom_Å": 0.15, "the_cell's_moment_μB": 2, "moment_on_the_guest_μB": 1.16, "highest_filled_orbital": {"eV": 0.76, "percent_on_the_guest": 37}, "lowest_empty_orbital": {"eV": 2.14, "percent_on_the_guest": 34}}}}, "DD-RSH-CAM": {"moments_and_shares": "Hirshfeld's and Voronoi's, in our DFT code", "nearest_atoms_of_the_replaced_atom_Å": {"As": [2.46, 2.46, 2.46, 2.46]}, "by_charge": {"+2": {"nearest_atoms_Å": {"As": [2.36, 2.36, 2.36, 2.37]}, "guest_off_its_site_Å": 0.02, "largest_move_of_a_host_atom_Å": 0.12, "the_cell's_moment_μB": 0, "highest_filled_orbital": {"eV": -0.74, "percent_on_the_guest": 1}, "lowest_empty_orbital": {"eV": 0.63, "percent_on_the_guest": 27}}, "+1": {"nearest_atoms_Å": {"As": [2.37, 2.38, 2.39, 2.39]}, "guest_off_its_site_Å": 0.1, "largest_move_of_a_host_atom_Å": 0.15, "the_cell's_moment_μB": 1, "moment_on_the_guest_μB": 0.49, "highest_filled_orbital": {"eV": -0.21, "percent_on_the_guest": 18}, "lowest_empty_orbital": {"eV": 0.87, "percent_on_the_guest": 29}}, "0": {"nearest_atoms_Å": {"As": [2.41, 2.41, 2.41, 2.41]}, "guest_off_its_site_Å": 0.01, "largest_move_of_a_host_atom_Å": 0.12, "the_cell's_moment_μB": 2, "moment_on_the_guest_μB": 1.15, "highest_filled_orbital": {"eV": -0.01, "percent_on_the_guest": 18}, "lowest_empty_orbital": {"eV": 0.98, "percent_on_the_guest": 28}}, "-1": {"nearest_atoms_Å": {"As": [2.45, 2.45, 2.45, 2.45]}, "guest_off_its_site_Å": 0.01, "largest_move_of_a_host_atom_Å": 0.04, "the_cell's_moment_μB": 3, "moment_on_the_guest_μB": 1.75, "highest_filled_orbital": {"eV": 0.11, "percent_on_the_guest": 18}, "lowest_empty_orbital": {"eV": 1.87, "percent_on_the_guest": 40}}, "-2": {"nearest_atoms_Å": {"As": [2.41, 2.41, 2.45, 2.45]}, "guest_off_its_site_Å": 0.23, "largest_move_of_a_host_atom_Å": 0.15, "the_cell's_moment_μB": 2, "moment_on_the_guest_μB": 1.31, "highest_filled_orbital": {"eV": 0.7, "percent_on_the_guest": 34}, "lowest_empty_orbital": {"eV": 2.35, "percent_on_the_guest": 22}}}}}, "structure": {"host": {"relaxed_in": "r²SCAN", "relaxed_by": "our DFT code", "cell": {"a": 5.671}, "sites": [["Ga", "3c", 0, 0.5, 0.5], ["Al", "1a", 0, 0, 0], ["As", "4e", 0.2498, 0.2498, 0.2498]], "starting_structure": "an ordered model of a disordered alloy, made by putting other elements into a structure from the Materials Project or the Crystallography Open Database and relaxing it with the learned potential PET-OMat"}, "defect_in_r²SCAN": {"supercell_vectors_Å": [[-5.671, -5.671, 5.671], [-5.671, 5.671, 5.671], [-5.671, 0.0, -11.342]], "the_16_nearest_atoms_from_the_guest_by_charge_Å": {"+2": [["As", 1.4, 1.37, 1.36], ["As", -1.38, 1.37, -1.39], ["As", 1.4, -1.37, -1.38], ["As", -1.4, -1.38, 1.37], ["Al", 0.07, -2.83, 2.82], ["Al", -0.05, -2.82, -2.84], ["Al", -0.03, 2.84, 2.83], ["Ga", -2.83, -2.84, -0.07], ["Ga", -2.84, 2.84, 0.04], ["Ga", -2.84, 0.05, 2.85], ["Ga", 2.85, -2.84, 0.05], ["Al", 0.05, 2.84, -2.86], ["Ga", 2.87, -0.06, 2.83], ["Ga", -2.85, -0.06, -2.86], ["Ga", 2.87, 2.85, -0.07], ["Ga", 2.85, 0.05, -2.87]], "+1": [["As", 1.37, 1.44, 1.34], ["As", -1.37, 1.44, -1.34], ["As", 1.47, -1.24, -1.43], ["As", -1.48, -1.24, 1.44], ["Al", 0.03, -2.7, 2.81], ["Al", -0.02, -2.7, -2.82], ["Ga", -2.84, -2.72, -0.02], ["Ga", 2.85, -2.72, 0.02], ["Ga", -2.84, 0.05, -2.83], ["Ga", 2.84, 0.05, 2.82], ["Al", -0.03, 2.91, 2.82], ["Al", 0.03, 2.91, -2.82], ["Ga", -2.84, 2.91, 0.04], ["Ga", 2.84, 2.91, -0.04], ["Ga", -2.89, 0.13, 2.89], ["Ga", 2.89, 0.12, -2.9]], "0, not settled": [["As", 1.43, -1.32, -1.43], ["As", -1.43, 1.32, -1.43], ["As", -1.43, -1.32, 1.43], ["As", 1.43, 1.32, 1.43], ["Ga", -2.82, -2.79, 0.0], ["Al", 0.01, -2.79, 2.82], ["Ga", 2.82, -2.79, 0.0], ["Ga", -2.82, 2.78, 0.0], ["Al", -0.01, -2.79, -2.82], ["Al", 0.0, 2.79, 2.82], ["Ga", 2.83, 2.78, -0.01], ["Al", 0.0, 2.79, -2.83], ["Ga", 2.89, -0.02, 2.87], ["Ga", -2.88, -0.02, -2.88], ["Ga", -2.89, 0.0, 2.88], ["Ga", 2.89, 0.0, -2.88]], "-1, not settled": [["As", 1.4, -1.41, -1.41], ["As", -1.4, 1.41, -1.41], ["As", 1.4, 1.41, 1.41], ["As", -1.4, -1.41, 1.41], ["Ga", -2.83, -0.03, 2.82], ["Ga", 2.83, 0.03, 2.82], ["Ga", -2.82, 2.83, -0.02], ["Ga", -2.82, 0.03, -2.83], ["Ga", 2.83, -0.03, -2.82], ["Ga", -2.83, -2.83, 0.03], ["Ga", 2.83, 2.83, 0.02], ["Al", 0.01, 2.84, 2.82], ["Al", -0.01, -2.83, 2.83], ["Ga", 2.83, -2.83, -0.03], ["Al", -0.01, 2.84, -2.83], ["Al", 0.02, -2.83, -2.83]], "-2": [["As", 1.48, -1.18, -1.47], ["As", -1.48, -1.18, 1.48], ["As", -1.34, 1.52, -1.35], ["As", 1.34, 1.52, 1.35], ["Al", 0.05, -2.61, -2.83], ["Al", -0.05, -2.61, 2.83], ["Ga", 2.84, -2.62, -0.06], ["Ga", -2.84, -2.62, 0.06], ["Ga", -2.8, 0.24, -2.81], ["Ga", 2.8, 0.23, 2.81], ["Ga", 2.89, 0.16, -2.87], ["Ga", -2.89, 0.16, 2.87], ["Ga", 2.79, 2.98, 0.04], ["Ga", -2.79, 2.98, -0.04], ["Al", -0.03, 2.99, -2.79], ["Al", 0.03, 2.99, 2.79]]}}}, "notes": {"on all the methods": ["Charges from +2 to −4 were calculated, in a supercell of 48 atoms whose images lie 9.8 Å apart. There, at one mean-value k-point, away from Γ, VASP relaxed 48 defect structures with PBEsol, and then, with r²SCAN, the best at each charge that the defect held. A relaxation stops, often at its first step in the second functional, once it is predicted to gain under 4 meV more in the first or 8 meV in the second (16 after its first step), and that gain is counted. One that runs out of steps may have up to 50 meV left. The size correction (after Kumagai and Oba) uses a static permittivity of 12.6. Of the structures in PBEsol, 20 began from random distortions, at charges of +2, +1, 0, −1 and −2. Where PBEsol left other forms near the best there, the lowest few were relaxed in r²SCAN too. That stage found no clearly lower state that is counted.", "An electron that might trap itself beside it wasn't sought.", "Only the nearest neighbours are listed, so longer bonds may be left out.", "Every value leaves out spin–orbit coupling, which in r²SCAN narrows the host's gap by 0.10 eV (8%).", "The host was relaxed with its symmetry kept. On a coarser k-mesh that both codes took, VASP's gap with the supercell's PAW files differs from our DFT code's in HSE06 by −0.017 eV (−1.0%), and in DD-RSH-CAM by −0.084 eV (−4.5%). The conduction-band bottom is set by our DFT code's gap, so depths below it from VASP's cells would change by as much against VASP's own.", "DD-RSH-CAM's share of exact exchange comes from the electronic permittivity in r²SCAN, and wasn't made self-consistent. Fitted to the screening in the random-phase approximation on r²SCAN's bands, its inverse range is 1.20 Å⁻¹.", "The search can still miss a lower structure. In 91 settled defects of a random sample, twelve further random starting structures at each charge that they held lowered the least energy at some Fermi level by over 0.1 eV in 11, in r²SCAN's first supercell. The median of those falls was 0.4 eV (17% of the gap), and the largest 1.9 eV. Counting unstable charges too, 27 of 424 states fell by over 0.1 eV. This record's values include no such further random structures.", "To scale any error here, 0.1 eV is 6% of this crystal's gap in HSE06. The tests and other runs of ours that the methods' notes cite mostly used earlier builds of the programs."], "on r²SCAN": ["Aligned by the mean electrostatic potential, HSE06's valence-band top lies 0.18 eV below r²SCAN's, and its conduction-band bottom 0.21 eV above r²SCAN's, whose gap is 1.28 eV with the supercell's settings. Unless it is said below, a deep level stays put while those edges move, so its depth changes by that edge's shift.", "With r²SCAN, VASP also relaxed the states that are stable or nearly so in a larger supercell, of 96 atoms whose images lie 13.9 Å apart, and corrected them likewise. That changed their energies by −0.51 eV at +2, −0.31 eV at +1, −0.21 eV at 0, −0.13 eV at −1 and −0.05 eV at −2. In that cell they and the perfect crystal were last relaxed with four k-points in place of one, which by itself changed their energies by up to 0.11 eV. The results include those changes, while the structures and the relaxation that follows a capture are the first cell's. Any other charge takes the change of the nearest one that was repeated. Counting from the valence-band top, the first cell alone gave (+1/0) at 0.39 eV; (0/−1) at 0.77 eV; (−1/−2) at 1.57 eV. A still larger cell might move (+2/+1) and the formation energy by up to as much again, either way.", "At a charge of 0, with two unpaired electrons and 64% of the atoms' spin on one Rh, it has 4 As at 2.42 Å, where Ga had 4 As at 2.46 Å. At a charge of −1, with three unpaired electrons and 67% of the atoms' spin on one Rh, it has 4 As at 2.44 Å, where Ga had 4 As at 2.46 Å. At a charge of +1, with one unpaired electron and 57% of the atoms' spin on one Rh, it has 4 As at 2.40 Å, where Ga had 4 As at 2.46 Å. At a charge of +2, it has 4 As at 2.39 Å, where Ga had 4 As at 2.46 Å. At a charge of −2, with two unpaired electrons and 71% of the atoms' spin on one Rh, it has 4 As at 2.40 to 2.43 Å, where Ga had 4 As at 2.46 Å.", "These energies put the crystal 3 meV per atom above its competing phases of other formulas, which is within the functional's error, so it is taken as level with them, which narrows the chemical potentials' range or fixes them.", "At a charge of −1 the defect can capture a hole from the valence-band top, which frees 0.85 eV. The atoms then move, by 2.9 amu^½ Å in mass-weighted distance, and give 0.16 eV to phonons. Of that relaxation, 0.03 eV is the correction for the cell's size, mostly for the ions' polarisation beyond it. The motion and its forces are only those within the cell. By the forces that set off that motion, the phonons' mean energy is 22 meV. Any error in HSE06's gap passes into these energies. This isn't the light of a transition within Rh's own d or f shells, which wasn't calculated. In our tests of an earlier version of this method in GaN, emission peaks were 0.15 to 0.9 eV too low, or 4 to 26% of its gap. In r²SCAN a larger supercell with four k-points makes the relaxation energy 44% lower. With those four the defect's level is a partly filled band, which can hide a real Jahn–Teller distortion, so that cell's value may itself be too low. Neither cell's value is known to be right. This capture's own is the first cell's, so it and the distance, Huang–Rhys factor, barrier and emission that go with it can't be trusted. The zero-phonon line doesn't depend on it.", "Where Rh has a partly filled d or f shell, its levels are less sure, since r²SCAN misplaces such a shell. The spin isn't settled, since in the first supercell, with no unpaired electrons the charge of 0 lies only about 0.02 eV higher than with two; and with one unpaired electron the charge of −1 lies only about 0.14 eV higher than with three. That near the valence-band top, and at so high a charge, (+2/+1) may not lie in the gap at all, given the error of the correction for the cell's size. That near the conduction-band bottom, and at so high a charge, (−1/−2) may not lie in the gap at all, given the error of the correction for the cell's size.", "With the Fermi level at the valence-band top, the formation energy is 9.76 eV at a charge of −4. By these runs that charge is never stable, and in a larger cell the defect may not keep it.", "At a charge of −3, where it isn't stable, the last carriers may be the band's own, which only so small a cell holds near the defect. The level (+2/+1) lies inside r²SCAN's own valence band, and would leave the gap if it moved with that edge to HSE06's. The level (−1/−2) lies inside r²SCAN's own conduction band, and would leave the gap if it moved with that edge to HSE06's.", "The chemical potentials rest on energies at 0 K in r²SCAN, by our DFT code, of the elements, the host and any competing phases, each relaxed within its symmetry and searched for lower magnetic states in small cells. Those phases were picked from lists of known and predicted crystals by earlier calculations and learned potentials' estimates, so one may have been missed. Unmeasured cells that seem to be only the host with a little of the guest weren't counted."], "on HSE06": ["Our DFT code then relaxed the perfect cell and ten of the defect's structures in HSE06, on the same lattice. The perfect cell's atoms hardly moved. The valence-band top and the gap of 1.67 eV are HSE06's by our DFT code for the crystal's own cell, whose atoms were relaxed likewise, but on a k-mesh and with its symmetry kept. That hardly changed the gap.", "At each structure's end our DFT code searched for a lower electronic state, with the net spin free. The atoms were held in that search, so it can miss a state that is lower only once they have moved. For the states that count it found none more than 0.03 eV lower.", "With r²SCAN, VASP also relaxed the states that are stable or nearly so in a larger supercell, of 96 atoms whose images lie 13.9 Å apart, and corrected them likewise. That changed their energies by −0.51 eV at +2, −0.31 eV at +1, −0.21 eV at 0, −0.13 eV at −1 and −0.05 eV at −2. In that cell they and the perfect crystal were last relaxed with four k-points in place of one, which by itself changed their energies by up to 0.11 eV. HSE06 wasn't run in that cell, and its energies at those charges are given the same changes. A still larger cell might move a level by up to as much again, either way. Any other charge takes the change of the nearest one that was repeated.", "As the Fermi level rises through the gap, the defect's charge goes from +2 to +1, then 0, then −1, then −2. (+2/+1) lies 0.03 eV above the valence-band top and 1.64 eV below the conduction-band bottom. (+1/0) lies 0.40 eV above the valence-band top and 1.27 eV below the conduction-band bottom. (0/−1) lies 0.77 eV above the valence-band top and 0.90 eV below the conduction-band bottom. (−1/−2) lies 1.65 eV above the valence-band top and 0.02 eV below the conduction-band bottom.", "Counting from the valence-band top, the study from r²SCAN's energies, in the same gap, has (+2/+1) at 0.13 eV; (+1/0) at 0.48 eV; (0/−1) at 0.85 eV; (−1/−2) at 1.65 eV.", "At a charge of 0, with two unpaired electrons and 49% of the atoms' spin on one Rh, it has 4 As at 2.42 Å, where Ga had 4 As at 2.46 Å. At a charge of +1, with one unpaired electron and 41% of the atoms' spin on one Rh, it has 4 As at 2.39 Å, where Ga had 4 As at 2.46 Å. At a charge of −1, with three unpaired electrons and 52% of the atoms' spin on one Rh, it has 4 As at 2.44 Å, where Ga had 4 As at 2.46 Å. At a charge of +2, it has 4 As at 2.38 Å, where Ga had 4 As at 2.46 Å. At a charge of −2, with two unpaired electrons and 58% of the atoms' spin on one Rh, it has 4 As at 2.40 to 2.44 Å, where Ga had 4 As at 2.46 Å.", "The defect's own relaxation in HSE06 gained 0.01 eV at +2, 0.01 eV at +1, 0.00 eV at 0, 0.00 eV at −1, 0.01 eV at −2, 0.00 eV at −3 and 0.01 eV at −4.", "At a charge of 0 the defect can capture an electron from the conduction-band bottom, which frees 0.90 eV. The atoms then move, by 2.9 amu^½ Å in mass-weighted distance, and give 0.20 eV to phonons. Of that relaxation, 0.03 eV is the correction for the cell's size, mostly for the ions' polarisation beyond it. The motion and its forces are only those within the cell. By the forces that set off that motion, the phonons' mean energy is 25 meV. Any error in HSE06's gap passes into these energies. This isn't the light of a transition within Rh's own d or f shells, which wasn't calculated. This hybrid's light, as it's calculated here, wasn't checked against measurement. In r²SCAN a larger supercell with four k-points makes the relaxation energy 32% lower. If the defect's level is nearly degenerate, those four can hide a real Jahn–Teller distortion, and that cell's value may itself be too low. Neither cell's value is known to be right. This capture's own is the first cell's, so it and the distance, Huang–Rhys factor, barrier and emission that go with it can't be trusted. The zero-phonon line doesn't depend on it.", "Where Rh has a partly filled d or f shell, its levels are less sure, since its starting structures and spins come from semilocal functionals, and a hybrid too can misplace such a shell. That near the valence-band top, and at so high a charge, (+2/+1) may not lie in the gap at all, given the error of the correction for the cell's size. That near the conduction-band bottom, and at so high a charge, (−1/−2) may not lie in the gap at all, given the error of the correction for the cell's size."], "on DD-RSH-CAM": ["Our DFT code then relaxed the perfect cell and ten of the defect's structures in DD-RSH-CAM, on the same lattice. The perfect cell's atoms moved by up to 0.01 Å, which gained 0.01 eV, and the defect's structures were given the same moves beforehand. The valence-band top and the gap of 1.89 eV are DD-RSH-CAM's by our DFT code for the crystal's own cell, whose atoms were relaxed likewise, but on a k-mesh and with its symmetry kept. That widened the gap by 0.01 eV. DD-RSH-CAM's share of exact exchange falls from 100% at short range to 9% at long range, which is the inverse of the crystal's electronic permittivity, and is half way between at 0.4 Å.", "At each structure's end our DFT code searched for a lower electronic state, with the net spin free. The atoms were held in that search, so it can miss a state that is lower only once they have moved. For the states that count it found none more than 0.03 eV lower.", "With r²SCAN, VASP also relaxed the states that are stable or nearly so in a larger supercell, of 96 atoms whose images lie 13.9 Å apart, and corrected them likewise. That changed their energies by −0.51 eV at +2, −0.31 eV at +1, −0.21 eV at 0, −0.13 eV at −1 and −0.05 eV at −2. In that cell they and the perfect crystal were last relaxed with four k-points in place of one, which by itself changed their energies by up to 0.11 eV. DD-RSH-CAM wasn't run in that cell, and its energies at those charges are given the same changes. A still larger cell might move a level by up to as much again, either way. Any other charge takes the change of the nearest one that was repeated.", "As the Fermi level rises through the gap, the defect's charge goes from +2 to +1, then 0, then −1, then −2. (+2/+1) lies 0.05 eV above the valence-band top and 1.84 eV below the conduction-band bottom. (+1/0) lies 0.38 eV above the valence-band top and 1.51 eV below the conduction-band bottom. (0/−1) lies 0.69 eV above the valence-band top and 1.20 eV below the conduction-band bottom. (−1/−2) lies 1.74 eV above the valence-band top and 0.16 eV below the conduction-band bottom.", "Counting from the valence-band top, the study from r²SCAN's energies, in HSE06's gap of 1.7 eV, has (+2/+1) at 0.13 eV; (+1/0) at 0.48 eV; (0/−1) at 0.85 eV; (−1/−2) at 1.65 eV. That puts (+2/+1) 1.54 eV, (+1/0) 1.19 eV, (0/−1) 0.82 eV and (−1/−2) 0.02 eV below HSE06's conduction-band bottom.", "At a charge of 0, with two unpaired electrons and 57% of the atoms' spin on one Rh, it has 4 As at 2.41 Å, where Ga had 4 As at 2.46 Å. At a charge of +1, with one unpaired electron and 49% of the atoms' spin on one Rh, it has 4 As at 2.38 Å, where Ga had 4 As at 2.46 Å. At a charge of −1, with three unpaired electrons and 58% of the atoms' spin on one Rh, it has 4 As at 2.45 Å, where Ga had 4 As at 2.46 Å. At a charge of +2, it has 4 As at 2.36 Å, where Ga had 4 As at 2.46 Å. At a charge of −2, with two unpaired electrons and 65% of the atoms' spin on one Rh, it has 4 As at 2.41 to 2.45 Å, where Ga had 4 As at 2.46 Å.", "The defect's own relaxation in DD-RSH-CAM gained 0.02 eV at +2, 0.01 eV at +1, 0.00 eV at 0, 0.00 eV at −1, 0.01 eV at −2, 0.01 eV at −3 and 0.02 eV at −4.", "At a charge of 0 the defect can capture an electron from the conduction-band bottom, which frees 1.20 eV. The atoms then move, by 3.3 amu^½ Å in mass-weighted distance, and give 0.23 eV to phonons. Of that relaxation, 0.03 eV is the correction for the cell's size, mostly for the ions' polarisation beyond it. The motion and its forces are only those within the cell. By the forces that set off that motion, the phonons' mean energy is 24 meV. Any error in DD-RSH-CAM's gap passes into these energies. This isn't the light of a transition within Rh's own d or f shells, which wasn't calculated. This hybrid's light, as it's calculated here, wasn't checked against measurement. In r²SCAN a larger supercell with four k-points makes the relaxation energy 32% lower. If the defect's level is nearly degenerate, those four can hide a real Jahn–Teller distortion, and that cell's value may itself be too low. Neither cell's value is known to be right. This capture's own is the first cell's, so it and the distance, Huang–Rhys factor, barrier and emission that go with it can't be trusted. The zero-phonon line doesn't depend on it.", "Where Rh has a partly filled d or f shell, its levels are less sure, since its starting structures and spins come from semilocal functionals, and a hybrid too can misplace such a shell. That near the valence-band top, and at so high a charge, (+2/+1) may not lie in the gap at all, given the error of the correction for the cell's size. That near the conduction-band bottom, and at so high a charge, (−1/−2) may not lie in the gap at all, given the error of the correction for the cell's size."]}, "run_times": ["HSE06 single point, with a search for lower states, in our DFT code, 2 runs (48 atoms): 184 to 414 s each on 8 vCPUs (AMD EPYC, Intel Xeon).", "HSE06 relaxation, with a search for lower states, in our DFT code, 11 runs (48 atoms): 74 to 1,604 s each on 8 vCPUs (AMD EPYC, Intel Xeon).", "HSE06 band edges of the host in our DFT code, 2 runs (8 atoms): 12 s each on 16 vCPUs (AMD EPYC).", "HSE06 relaxation of the host's own cell in our DFT code (8 atoms): 14 s on 8 vCPUs (AMD EPYC).", "DD-RSH-CAM single point, with a search for lower states, in our DFT code, 2 runs (48 atoms): 190 to 298 s each on 8 vCPUs (AMD EPYC).", "DD-RSH-CAM relaxation, with a search for lower states, in our DFT code, 11 runs (48 atoms): 203 to 2,166 s each on 8 vCPUs (AMD EPYC, Intel Xeon).", "DD-RSH-CAM band edges of the host in our DFT code, 2 runs (8 atoms): 10 to 16 s each on 16 vCPUs (AMD EPYC, Intel Xeon).", "DD-RSH-CAM relaxation of the host's own cell in our DFT code (8 atoms): 29 s on 8 vCPUs (Intel Xeon).", "HSE06 single point of a reference in our DFT code, 2 runs (1 to 4 atoms): 16 to 24 s each on 8 vCPUs (AMD EPYC).", "r²SCAN single point, with a search for lower states, in our DFT code, 6 runs (48 atoms): 39 to 309 s each on 8 vCPUs (AMD EPYC, Intel Xeon).", "r²SCAN single point of a reference in our DFT code, 2 runs (1 to 4 atoms): 4 to 5 s each on 8 vCPUs (AMD EPYC).", "G₀W₀ of the host in our DFT code (8 atoms): 11 s on 16 vCPUs (AMD EPYC).", "G₀W₀ of a doped supercell in our DFT code (48 atoms): 126 s on 16 vCPUs (Intel Xeon)."]}